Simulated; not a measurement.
{"formula": "Nb4NiB", "space_group": "P4/mcc", "property": "electric field gradients and quadrupole couplings", "method": {"name": "r²SCAN", "program": "our DFT code", "known_error": "In our tests on 74 crystals, 83 quadrupole couplings of various elements lay typically 10% from the measured ones, and within 25% four times in five, though small ones can be far off."}, "notes": ["The gradients are for atoms at rest. Vzz is the tensor's principal value of largest size. A coupling is the size of eQVzz/h, for the isotope's tabulated quadrupole moment Q (Stone, IAEA, INDC(NDS)-0833, 2021).", "The gradient at Ni is less sure than the known error says. In our repeats of gradients over 0.3 × 10²¹ V/m² that passed our other checks, our DFT code's and VASP's sizes differed by over a quarter at 17 of 48 sites of Ni and 12 of 44 of Ir, against 4% of all others."], "caution": "Some of these results are doubtful; see the notes after them.", "structure": {"cell": {"a": 5.98, "c": 4.908}, "sites": [["Nb", "8m", 0.1749, 0.3523, 0], ["Ni", "2a", 0, 0, 0.25], ["B", "2c", 0.5, 0.5, 0.25]], "relaxed_in": "r²SCAN", "starting_structure": "a calculated one, made by putting other elements into a structure from the Materials Project or the Crystallography Open Database and relaxing it with the learned potential PET-OMat"}, "values": {"sites": {"Nb": {"Vzz_1e21_V_per_m2": 7.0, "asymmetry": 0.56, "isotope": "93Nb", "quadrupole_coupling_size_MHz": 54.2, "highest_NQR_line_MHz": 8.79}, "Ni": {"Vzz_1e21_V_per_m2": -0.13, "asymmetry": 0.0, "isotope": "61Ni", "quadrupole_coupling_size_MHz": 0.515, "highest_NQR_line_MHz": 0.258}, "B": {"Vzz_1e21_V_per_m2": 1.23, "asymmetry": 0.0, "Vzz_axis": "along c (towards a neighbouring B)", "isotope": "11B", "quadrupole_coupling_size_MHz": 1.2, "highest_NQR_line_MHz": 0.602}}}, "ground_state": {"method": "r²SCAN", "program": "our DFT code", "energy_above_hull_meV_per_atom": 55, "magnetic_order": "none"}, "notes_on_the_results": {"notes": ["By Löwdin's projections, B's p orbital along the axis of Vzz holds 0.73 electrons, and the two across it 0.96 each on average. These counts move charge from anions to cations, so they compare only between sites with like neighbours, and to about 0.03 electron. In our tests such counts followed large changes of a gradient, but not always those of about 10%.", "At Nb and Ni, a coarser mesh of k-points may change the gradient by up to a quarter, or by 0.04 × 10²¹ V/m² where it is small."]}, "run_times": {"this_property": ["Our DFT code, r²SCAN single point with electric field gradients (12 atoms, 1,134 k-points): 12 s on 16 vCPUs (AMD EPYC).", "Our DFT code, r²SCAN single point with electric field gradients (12 atoms, 490 k-points): 19 s on 4 vCPUs (AMD EPYC).", "Our DFT code, r²SCAN single point (12 atoms, 490 k-points): 26 s on 4 vCPUs (AMD EPYC).", "Together these used 6.2 vCPU-minutes."]}}